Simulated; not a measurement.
{"formula": "RbDyO2", "space_group": "R-3m", "property": "point defect", "of": {"defect": "Mg on Dy's site"}, "method": {"name": "r²SCAN supercell at one k-point, searched from several starting structures in PBEsol, corrected for its size, and set against HSE06's band edges", "program": "VASP 6.6.1, with our DFT code for the band edges and the permittivity, and pydefect 0.10.1 for the correction", "known_error": "Twenty-four acceptors' levels were 0.26 eV from measured ones on average, and mostly too deep, and localised holes were up to 0.8 eV too deep; formation energies were 0.5 eV off for Schottky and Frenkel pairs, nearly all in halides, and a like calculation of neutral oxygen vacancies was 0.8 eV off."}, "notes": ["Charges from +3 to −1 were calculated, in a supercell of 48 atoms whose images lie 9.7 Å apart. There, at one mean-value k-point, away from Γ, VASP relaxed 14 defect structures with PBEsol, and then, with r²SCAN, the best at each charge that the defect held. A relaxation stops, often at its first step in the second functional, once it is predicted to gain under 4 meV more in the first or 8 meV in the second, and that gain is counted. One that runs out of steps may have up to 50 meV left. The size correction (after Kumagai and Oba) uses a static permittivity of 10.0 to 17.0 by axis.", "Aligned by the mean electrostatic potential, HSE06's valence-band top lies 0.72 eV below r²SCAN's, and its conduction-band bottom 0.27 eV above r²SCAN's, whose gap is 4.08 eV with the supercell's settings. The 4f electrons of Dy are held in the core, so any band edge, level or trapping that they would bring is left out. Unless it is said below, a deep level stays put while those edges move, so its depth changes by that edge's shift.", "This Mg has no valence electron left to give once the defect's charge is −1, so at +1 the further holes are on the host's atoms. Only the nearest neighbours are listed, so longer bonds may be left out. HSE06 often makes so wide a gap too narrow, by a few tenths of an eV or, in the widest, by over 2 eV, so levels may lie further from one edge or both than is given, and one just inside the true gap may be missed. The edges' error also passes into the formation energies of charged states, and of those with a shallow or localised carrier.", "The remaining notes are on the crystal's structure and ground state.", "Dy is calculated as trivalent, with its 4f electrons held in the core, so their moment and levels are left out. Its PAW file is pslibrary's, regenerated with an added f projector that was set by agreement with VASP.", "The gap in r²SCAN is usually too narrow, but the 4f levels that are left out, above all Pr's and Tb's, can really lie inside a wide gap, and make the real one narrower still."], "caution": "Some of these results are doubtful; see the notes after them.", "structure": {"cell": {"a": 3.478, "c": 19.527}, "sites": [["Rb", "3a", 0, 0, 0], ["Dy", "3b", 0, 0, 0.5], ["O", "6c", 0, 0, 0.2253]], "relaxed_in": "r²SCAN", "starting_structure": "a measured one from the Crystallography Open Database"}, "values": {"host_band_gap_eV": 5.08, "stable_charges": [1, 0, -1], "transition_levels": [{"charges": "+1/0", "above_valence_band_eV": null, "below_conduction_band_eV": null}, {"charges": "0/-1", "above_valence_band_eV": 1.18, "below_conduction_band_eV": 3.89, "kind": "hole localised at the defect"}], "formation_energy_with_fermi_level_at_valence_band_top_eV": {"+1": 1.37, "0": 1.78, "-1": 2.96}, "formation_energy_with_fermi_level_in_mid_gap_eV": 0.42, "growth_for_these_energies": {"favours_the_defect": "most", "chemical_potentials_from_elements_at_0_K_eV": {"Mg": -4.85, "Dy": -8.55}, "in_equilibrium_with": ["solid MgO from the Materials Project", "solid Rb₂O₂ from the Materials Project"]}, "unpaired_electrons_outside_4f_shells": {"+1": 0, "0": 1, "-1": 0}, "capture_of_a_carrier": {"charge_before": 0, "captures": "electron", "zero_phonon_line_eV": 3.89, "relaxation_energy_eV": 1.26, "mean_phonon_energy_meV": 44, "huang_rhys_factor": 28.4, "classical_barrier_to_nonradiative_capture_eV": 1.38, "emission_peak_if_radiative_eV": 2.64, "emission_width_at_300_K_eV": 0.67}}, "ground_state": {"method": "r²SCAN", "program": "our DFT code", "energy_above_hull_meV_per_atom": 0, "magnetic_order_without_4f_moments": "none"}, "notes_on_the_results": {"notes": ["The level (+1/0) isn't settled, since if the localised hole comes out too deep, it comes out too near the valence band. The crossing (+1/−1) doesn't depend on that, and lies 0.80 eV above the valence-band top. At the level (0/−1) the hole is localised on a pair of O that were 3.02 Å apart. Its energy is taken from the orbital that it empties, in the distorted cell with that orbital filled, since r²SCAN would spread it out, and moves with the valence-band top from r²SCAN to HSE06.", "At a charge of −1, it has 6 O at 2.27 to 2.34 Å, where Dy had 6 O at 2.31 Å. At a charge of +1, it has 6 O at 2.04 to 2.48 Å, where Dy had 6 O at 2.31 Å, and lies 0.4 Å off the site, and 2 O atoms have moved 0.8 Å towards the defect's site, and two O have formed a bond of 1.56 Å. At a charge of 0 the defect has the localised hole. It is shared by two O, which close from 3.02 to 2.60 Å and hold 43% and 39% of its orbital.", "At a charge of 0 the defect can capture an electron from the conduction-band bottom, which frees 3.89 eV. The atoms then move, by 3.0 amu^½ Å in mass-weighted distance, and give 1.26 eV to phonons, so the emission peaks at 2.64 eV. Of that relaxation, 0.44 eV is the correction for the cell's size, mostly for the ions' polarisation beyond it. The motion and its forces are only those within the cell. By the forces that set off that motion, the phonons' mean energy is 44 meV, and so the Huang–Rhys factor is 28. That makes the band 0.56 eV wide at half its height in the cold, and 0.67 eV at 300 K. The two states' parabolas cross 1.4 eV up, which is the classical barrier to capture without light. Any error in HSE06's gap passes into these energies. Stiff modes rule the phonons' mean energy, so the Huang–Rhys factor is a lower bound. In our tests in GaN, this method's emission peaks were 0.15 to 0.9 eV too low.", "By this method a hole also traps itself in the perfect crystal, by 0.49 eV, so no more than the rest of its depth binds it to the defect.", "These numbers aren't settled, and are only for information. Counted from the valence-band top, the runs put the level (+1/0) at 0.41 eV.", "O₂ is taken as no richer than at 1000 K and 1 bar, and all else is at 0 K. With the Fermi level less than 2.12 eV below the conduction-band bottom its energy is below zero, so it would form until it had pushed the Fermi level back.", "Another form of this crystal is 2 meV per atom lower, so this one may be unstable to a distortion that this supercell can't hold."]}, "run_times": {"this_property": ["Our DFT code, r²SCAN single point (4 atoms, 196 k-points): 5 s on 4 vCPUs (AMD EPYC).", "Our DFT code, HSE06 single point with band energies (4 atoms, 81 k-points, bands at 2 k-points): 19 s on 16 vCPUs (AMD EPYC).", "Our DFT code, r²SCAN single point with band energies (4 atoms, 432 k-points, bands at 4 k-points): 7 s on 4 vCPUs (AMD EPYC).", "Our DFT code, r²SCAN DFPT Γ-point phonons, permittivity and Born charges with their ground state (4 atoms, 196 k-points, 256-point k-mesh for the field's response in a reduced basis, 672-point k-mesh for the sum of the electric susceptibility): 99 s on 4 vCPUs (Intel Xeon 6975P-C).", "pydefect, finite-size charge corrections, 22 runs: 2 to 3 s each on 4 vCPUs (AMD EPYC), summing to 58 s.", "Its runs, timed or not, include those on the perfect crystal, and any on an element, but not those behind its hull of competing phases."]}}